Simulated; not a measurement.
{"formula": "Sc8Ga2Al", "space_group": "Immm", "property": "relaxed structure and formation energy", "method": {"name": "r²SCAN", "program": "dft", "known_error": "On alloys and other crystals with few anions or none in our tests, it missed measured formation enthalpies by 0.05 eV per atom and volumes by 1.5% on average. Its competing phases and elements may have used any of our builds. Put on one zero, their energies agreed within 0.13 meV per atom in nine of ten, but about one magnetic run in fifty ended in another state."}, "notes": ["A learned potential took the relaxation's first steps, and DFT finished it. No distortion of lower symmetry was looked for, except any that an order of spins or orbitals brings, so the crystal may be unstable against one.", "The hull is built from a list of measured and predicted phases of these elements, in the same method. Most of those were relaxed by a learned potential and then loosely by DFT, which in a few left the potential's cell as it was.", "In our tests the cohesive energies of 22 transition metals missed by 0.4 eV per atom on average, and a compound carries its elements' errors in proportion.", "The states at the Fermi level are averaged over about 0.1 eV.", "A label such as Sc1 counts that element's sites, in the structure's order.", "The formation energy is relative to hcp Sc (ferromagnetic in r²SCAN, unlike the real metal; the moments lower that metal by about 40 meV per Sc atom), α-Ga and fcc Al.", "Our list of phases has no other structure of this formula, so none was compared.", "r²SCAN can give a metal moments that are too large, or that the real one lacks, and can choose the wrong order."], "values": {"formation_energy_eV_per_atom": -0.329, "energy_above_hull_meV_per_atom": 75, "cohesive_energy_eV_per_atom": 4.1, "band_gap_eV": 0.0, "states_at_fermi_level_per_eV_per_atom": 0.59, "unenhanced_sommerfeld_coefficient_mJ_per_K2_per_mol_of_atoms": 1.38, "density_g_per_cm3": 3.67, "volume_Å3_per_atom": 21.64, "magnetic_order": "antiferromagnetic", "kind_of_order_is_decided_in_this_method": true, "net_moment_μB_per_formula_unit": 0.0, "dimensions_of_bonding": 3, "is_polar": false, "nearest_neighbours_Å": {"Sc–Ga": 2.86, "Sc–Sc": 3.01, "Sc–Al": 3.03}, "neighbours": {"Sc1": "7 Sc (1 at 3.01, 2 at 3.04 and 4 at 3.15 Å), 2 Ga at 3.08 Å and 2 Al at 3.20 Å", "Sc2": "8 Sc (2 at 3.04, 4 at 3.13 and 2 at 3.16 Å), 2 Al at 3.09 Å and 2 Ga at 3.17 Å [cuboctahedron]", "Sc3": "3 Ga (2 at 2.86 and 1 at 2.98 Å), 1 Al at 3.03 Å and 8 Sc at 3.13 to 3.52 Å", "Ga": "10 Sc at 2.86 to 3.17 Å", "Al": "12 Sc (4 at 3.03, 4 at 3.09 and 4 at 3.20 Å) [cuboctahedron]"}, "lowest_mixture_of_other_formulas": [{"formula": "Sc2Ga", "space_group": "P6_3/mmc", "share_of_atoms": 0.545, "formation_energy_eV_per_atom": -0.543, "structure_is_by_analogy": true}, {"formula": "Sc3Al", "space_group": "P6_3/mmc", "share_of_atoms": 0.364, "formation_energy_eV_per_atom": -0.295, "structure_is_from": "the Materials Project"}, {"formula": "Sc", "share_of_atoms": 0.091}], "energy_above_that_mixture_meV_per_atom": 75}, "structure": {"cell": {"a": 4.589, "b": 7.482, "c": 13.867}, "sites": [["Sc", "4g", 0, 0.2987, 0], ["Sc", "4i", 0, 0, 0.1488], ["Sc", "8l", 0, 0.2166, 0.3444], ["Ga", "4j", 0.5, 0, 0.3063], ["Al", "2b", 0, 0.5, 0.5]], "relaxed_in": "r²SCAN", "before_relaxation": {"source": "a calculated one from the Alexandria database", "space_group": "Immm", "cell": {"a": 4.595, "b": 7.657, "c": 13.558}, "sites": [["Sc", "4g", 0, 0.3065, 0], ["Sc", "4i", 0, 0, 0.1448], ["Sc", "8l", 0, 0.2158, 0.3414], ["Ga", "4j", 0.5, 0, 0.3059], ["Al", "2b", 0, 0.5, 0.5]]}}, "run_times": {"relaxation_and_ground_state": ["The learned potential PET-MAD, first guess at the structure, which DFT may not use (11 atoms): 12 s on 4 vCPUs (AMD EPYC).", "r²SCAN single point, 2 runs (11 atoms): 19 s (192 k-points, light settings) and 22 s (45 k-points, spin-polarised) on 4 vCPUs (Intel Xeon).", "r²SCAN single point, 62 runs (spin-polarised): from 8 s to 2.1 min (both of those: 11 atoms, 192 k-points, light settings) on 16 vCPUs, summing to 33 min.", "r²SCAN relaxation, 3 runs (spin-polarised): from 49 s (11 atoms, 192 k-points, 7 steps) to 2.2 min (22 atoms, 216 k-points, 5 steps) on 16 vCPUs (Intel Xeon), summing to 5.0 min.", "r²SCAN single point with band energies (22 atoms, 216 k-points, bands at 108 k-points, spin-polarised): 2.2 min on 16 vCPUs (Intel Xeon).", "Together these used 11 vCPU-hours."]}}